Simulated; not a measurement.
{"formula": "GdPd", "space_group": "Cmcm", "property": "relaxed structure and ground state", "method": {"name": "r²SCAN+D4", "program": "dft", "in_general": "The crystal is relaxed with density functional theory in a plane-wave PAW code, using r²SCAN+D4, with spin. That is r²SCAN, a meta-GGA functional, with the D4 correction for dispersion forces. DFT starts from a learned potential's guess (PET-MAD or PET-OMat) where that lies near the starting structure, and from the starting structure too where the guess goes far. A few collinear magnetic orders are tried wherever a moment survives, and the relaxation keeps the starting symmetry unless such an order lowers it. All this is at 0 K, for perfectly ordered crystals, without zero-point energy, spin–orbit coupling or a Hubbard U. D4 adds an attraction between pairs of atoms, whose strength goes by their elements, their numbers of neighbours and their estimated charges, and a term for triples. For many elements the pairs' strength can change abruptly with the number of neighbours, which put steps of up to 40 meV per atom in the energies of their measured crystals as we scaled the cells. Such steps turned up with Be, Na, Mg, K, Ca, Cr, Mn, Fe, Co, Ni, Rb, Sr, Tc, Ru, Pd, In, Sn, Cs, Ba, Eu, Re, Os, Tl and Pb, though seldom with some of them. Smaller ones, of up to about 7 meV per atom, also turned up with some of the other elements, most often Mo and W."}, "notes": ["The dispersion term of r²SCAN+D4 can change abruptly with an atom's number of neighbours. As we scaled measured crystals' cells, this put steps of up to 23 meV per atom in the energies of some with Pd. We didn't check this crystal or its elements' references for such a step. One could make its cell and energy wrong."], "caution": "Some of these results are doubtful; see the notes after them.", "values": {"volume_Å3_per_atom": 22.64, "density_g_per_cm3": 9.67, "formation_energy_eV_per_atom": -0.843, "band_gap_eV": 0.0, "magnetic_order": "ferromagnetic", "net_spin_moment_μB_per_formula_unit": 7.43, "largest_atomic_spin_moment_μB": 7.13}, "structure": {"cell": {"a": 3.764, "b": 10.634, "c": 4.526}, "sites": [["Gd", "4c", 0, 0.1377, 0.25], ["Pd", "4c", 0, 0.4143, 0.25]], "relaxed_in": "r²SCAN+D4", "starting_structure": "a measured one from the Crystallography Open Database", "before_relaxation": {"space_group": "Cmcm", "cell": {"a": 3.736, "b": 10.55, "c": 4.548}, "sites": [["Gd", "4c", 0, 0.14, 0.25], ["Pd", "4c", 0, 0.415, 0.25]]}}, "measured": ["Measured at an unlisted temperature: a = 3.736 Å, b = 10.550 Å and c = 4.548 Å (Comptes Rendus Hebdomadaires des Seances de l'Academie des Sciences, Serie B 266, 1483, 1968; COD 1522695). The relaxed volume is 1.1% larger. In the measured cell, the relaxed fractional coordinates put every atom within 0.03 Å of its measured place."], "notes_on_the_results": {"notes": ["Relaxed GdPd: space group Cmcm, 4 atoms in the primitive cell, 22.64 Å³ per atom, 9.67 g/cm³", "Neighbours: Gd has 7 Pd (1 at 2.94, 4 at 2.99 and 2 at 3.03 Å) and 8 Gd (2 at 3.70, 2 at 3.76 and 4 at 3.79 Å). Pd has 2 Pd at 2.91 Å and 7 Gd (1 at 2.94, 4 at 2.99 and 2 at 3.03 Å).", "Formation energy: −0.843 eV per atom, from ferromagnetic hcp Gd (space group P6_3/mmc) and fcc Pd (space group Fm-3m, ferromagnetic in r²SCAN+D4, unlike the real metal; the moments lower it by about 10 meV per atom).", "Magnetism: undecided, since the lowest states are too close to rank with confidence. One has opposed spins and no net moment, and the results here are for another, which is ferromagnetic, with a net moment of 7.43 μB per formula unit (μ₀M = 1.911 T). The moments within atomic spheres, whose radii are about 0.4 of each atom's shortest bond and so grow with it, are Gd 7.13 μB.", "This is the lowest state found from nine collinear starts. On the structure relaxed from parallel spins, rougher runs with fewer k-points give the states these energies in meV per Gd, by the share of Gd–Gd pairs that are opposed: all at 3.69 Å, all at 3.77 Å and half at 3.79 Å, −1.4; parallel, 0; half at 3.69 Å, all at 3.77 Å and half at 3.79 Å, +0.5; half at 3.69 Å, none at 3.77 Å and half at 3.79 Å, +4.3. With each relaxed and with the full k-points, the best other state lies 1.7 meV per Gd higher. The list leaves out further states, from +5.9 up.", "Band gap (r²SCAN+D4): none, so it is a metal. The density of states at the Fermi level, averaged over about 0.1 eV, is 0.66 per eV per atom. Its spin polarisation is 2%, in favour of the majority spin."]}, "run_times": {"this_calculation": ["r²SCAN+D4 single point, 10 runs (spin-polarised): from 5 s (4 atoms, 120 k-points) to 17 s (8 atoms, 192 k-points, light settings) on 4 vCPUs (AMD EPYC), summing to 2.1 min.", "r²SCAN+D4 single point, 2 runs (8 atoms, spin-polarised): 10 s (192 k-points, light settings) and 26 s (1,280 k-points) on 16 vCPUs (AMD EPYC).", "r²SCAN+D4 relaxation, 4 runs (spin-polarised): from 14 s (4 atoms, 420 k-points, 5 steps) to 40 s (8 atoms, 1,280 k-points, 4 steps) on 16 vCPUs (AMD EPYC), summing to 1.8 min.", "r²SCAN+D4 single point with band energies (4 atoms, 2,560 k-points, bands at 406 k-points, spin-polarised): 13 s on 16 vCPUs (AMD EPYC).", "Together these used 51 vCPU-minutes."]}}